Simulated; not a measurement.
{"material": "amorphous SiO₂/largely crystalline HfO₂ with an oxide layer of 50% V and 50% Zr", "family": "dipole layers between amorphous silica and largely crystalline hafnia", "design": {"dopant": "V", "codopant": "Zr", "share": 50}, "added_cations_1e14_per_cm2": {"V": 3.63, "Zr": 3.63}, "method": "Learned potentials made this structure. NEP89 quenched the two films, and PET-MAD relaxed them, and then, with every mass set to 25 u, melted the middle of the stack at 5000 K, held it at 3200 K for 4.5 ps, cooled it to 1400 K in 9 ps and then to 100 K, and relaxed it. r²SCAN at 500 eV (PAW, Γ point, dipole correction) then relaxed it for up to 12 steps, towards 0.12 eV/Å. Atoms tagged 0 stayed where the potentials put them, and those tagged 2 moved as one body. The undoped stacks' and crystalline oxides' values were calculated beforehand in the DFT code, with the same PAW files. A threshold shift is the vacuum step of a blank, which is the same stack with a layer of HfO₂, less this stack's.", "check_against_measurements": "This method missed its check: for six elements, differences between mean shifts were 0.32 V off, where 0.25 was allowed and predicting no change gives 0.44. That supports a large change's direction, and not its size. The other quantities are unchecked. No measured shift was compared for V. No measured shift was compared for Zr.", "limits": "There is no silicon channel, gate metal or fixed charge, and the layer was put at the interface by hand. The potentials have no explicit long-range electrostatics. PET-MAD's energies favour large dipoles more than r²SCAN's do, so it probably exaggerates differences between layers. The slab's free faces can set its gap. The melt's height is fixed by an assumed volume for each oxide, which the added thickness mostly repeats.", "note": "This is one small glass. Its step scatters from glass to glass by 0.6 to 1.2 V, depending on the layer, so only the mean of many is a prediction. A state's shares are as the DFT code divides it among the atoms, and another division would give other shares.", "zero_of_the_shifts": "The blank only adds HfO₂ to HfO₂, which should shift nothing, yet its vacuum step lies 0.26 ± 0.05 V from that of the stack with no layer, for an unknown cause. So the zero of these shifts is unsure by about that much, and those from the blank were mostly more negative than the measured ones. This layer's mean shift is negative from the blank and positive from the stack with no layer, so the calculation doesn't show which way it moves a threshold.", "threshold_shift_of_all_cells_V": {"mean": -0.211, "standard_error": 0.069, "cells": 127, "mean_from_the_stack_with_no_layer": 0.052}, "r2SCAN": {"vacuum_step_hafnia_less_silica_eV": -0.705, "slab_gap_eV": 2.579, "highest_filled_state_shares": {"O": 0.95, "Si": 0.0, "Hf": 0.04, "V": 0.0, "Zr": 0.0}, "lowest_empty_state_shares": {"O": 0.26, "Si": 0.0, "Hf": 0.02, "V": 0.7, "Zr": 0.02}, "threshold_shift_V": -0.99, "largest_force_left_eV_per_angstrom": 0.061, "dopants": {"V": {"effective_coordination_number": 3.66, "oxygen_bond_angstrom": 1.71, "share_of_its_oxygens_on_Si": 0.06, "share_of_its_oxygens_on_Hf": 0.44}, "Zr": {"effective_coordination_number": 4.61, "oxygen_bond_angstrom": 2.057, "share_of_its_oxygens_on_Si": 0.12, "share_of_its_oxygens_on_Hf": 0.38}}, "Si_O_Si_bridges": 47, "oxygens_on_one_Si": 2, "O_O_bonds": 0}, "structure_from_the_learned_potentials": {"cell_angstrom": [10.5, 10.5, 30.0], "elements": "O O O O O Si Si O O O O O O O Si O O Si O O O Si Si Si Si O O Si O O O Si O Si O O O O O O O Si O O O Si O Si O O Si Si O O Si O Si O O Si Si O O O Si O Si O O Si O Si O O O O Hf Hf O Hf Hf O O O O O O O O Hf O O Hf Hf O Hf O Hf Hf O O O Hf O Hf Hf O Hf O Hf O O O O Hf O Hf Hf O Hf O Hf O Hf O O O O O O O O O O O O O O O Hf Hf Hf O O O O V Zr O O O V O O Zr O O O O O O V Zr O O O Zr V O O", "tags": "00010000110000011110000101110100111110010010011010111110110100111001111021121221221111122221212221111121122211212212122211121112221211222121211211111111111111111111111111", "positions_angstrom": [[8.595, 2.858, 5.414], [7.49, 2.323, 7.725], [4.572, 2.184, 8.009], [4.212, 6.423, 12.433], [8.938, 7.068, 8.666], [7.246, 3.088, 6.316], [4.482, 1.883, 6.42], [7.182, 4.684, 6.598], [7.771, 3.0, 11.867], [4.378, 0.069, 9.865], [0.291, 10.341, 8.079], [3.583, 8.041, 5.962], [9.866, 8.601, 6.373], [5.073, 6.066, 6.527], [10.054, 2.414, 6.016], [9.883, 4.775, 11.751], [1.789, 5.458, 12.269], [4.719, 1.615, 9.517], [3.669, 2.363, 10.512], [5.875, 2.416, 5.736], [7.478, 7.368, 6.564], [3.532, 6.531, 6.566], [8.811, 2.454, 8.647], [4.24, 8.021, 12.097], [6.568, 6.095, 7.101], [8.803, 3.749, 9.571], [1.861, 9.384, 10.339], [3.839, 2.263, 12.106], [2.935, 6.519, 8.087], [3.389, 5.039, 10.24], [10.207, 0.818, 5.679], [3.209, 9.513, 6.55], [3.686, 3.783, 12.661], [0.585, 8.963, 11.25], [0.747, 9.924, 12.535], [2.907, 1.117, 12.753], [9.012, 1.154, 9.567], [2.65, 5.409, 5.753], [6.499, 6.269, 8.722], [6.196, 1.891, 10.126], [4.184, 0.282, 6.175], [2.167, 3.931, 6.294], [0.94, 5.655, 9.751], [8.343, 9.506, 8.191], [10.048, 2.59, 7.627], [7.652, 6.831, 9.762], [5.4, 1.938, 12.616], [9.527, 10.202, 9.089], [7.695, 5.637, 10.871], [0.786, 3.398, 5.59], [3.314, 5.184, 11.875], [2.2, 10.201, 13.22], [9.791, 9.399, 10.425], [4.022, 8.077, 10.475], [0.547, 5.827, 11.33], [2.064, 4.099, 7.928], [3.345, 9.326, 9.715], [3.095, 8.89, 12.862], [1.741, 9.798, 5.955], [8.506, 4.248, 11.07], [8.673, 8.107, 7.397], [3.147, 9.31, 8.152], [0.297, 7.41, 11.587], [5.581, 8.799, 12.441], [7.136, 9.045, 12.073], [3.262, 2.797, 5.889], [2.335, 5.307, 8.999], [7.379, 8.164, 10.679], [7.308, 0.187, 11.831], [6.774, 1.703, 11.642], [7.941, 8.61, 13.398], [0.245, 10.005, 6.489], [3.987, 2.755, 24.519], [1.111, 3.191, 17.107], [2.352, 7.956, 18.923], [1.545, 2.754, 24.58], [9.071, 1.046, 20.389], [2.695, 4.504, 24.154], [9.195, 8.003, 22.565], [1.045, 9.578, 19.199], [0.106, 6.253, 23.055], [9.236, 9.759, 24.515], [3.489, 5.787, 16.062], [9.87, 8.711, 15.358], [7.822, 1.221, 18.599], [5.088, 9.796, 20.901], [0.783, 5.815, 17.075], [9.235, 2.758, 24.518], [6.794, 2.756, 24.572], [2.694, 1.003, 24.153], [6.474, 1.006, 22.754], [7.646, 7.846, 18.793], [7.941, 4.505, 24.146], [3.69, 4.521, 20.47], [1.545, 9.752, 24.578], [0.108, 2.755, 23.049], [9.197, 1.012, 22.562], [1.186, 2.805, 19.118], [3.845, 0.994, 20.441], [7.85, 9.817, 20.355], [5.093, 6.332, 20.878], [7.738, 4.615, 18.695], [2.694, 8.002, 24.155], [2.571, 9.898, 20.497], [1.198, 6.283, 19.232], [5.356, 6.256, 23.045], [6.47, 4.506, 22.755], [7.941, 8.005, 24.147], [3.66, 3.096, 16.403], [6.416, 2.82, 19.177], [3.947, 1.006, 22.568], [10.321, 7.931, 18.999], [6.794, 6.256, 24.571], [3.987, 9.758, 24.525], [8.928, 7.969, 20.44], [3.946, 8.01, 22.568], [3.771, 8.075, 20.42], [7.944, 1.006, 24.145], [1.223, 1.005, 22.764], [0.11, 9.753, 23.048], [10.362, 6.232, 20.9], [8.96, 4.524, 20.499], [7.844, 2.775, 20.615], [5.357, 2.755, 23.046], [8.719, 3.289, 16.392], [7.277, 9.731, 16.785], [10.363, 2.798, 20.879], [1.221, 4.506, 22.768], [1.547, 6.253, 24.586], [3.99, 6.256, 24.522], [10.3, 9.719, 20.906], [6.795, 9.756, 24.573], [5.74, 4.578, 14.834], [10.279, 4.522, 18.968], [9.192, 4.512, 22.563], [3.943, 4.51, 22.565], [9.236, 6.255, 24.527], [0.104, 0.999, 19.05], [1.222, 8.0, 22.766], [6.589, 9.618, 18.782], [5.356, 9.756, 23.049], [6.327, 6.28, 19.217], [5.21, 0.98, 18.837], [6.472, 8.007, 22.756], [1.466, 4.428, 14.89], [8.435, 6.462, 16.09], [4.115, 1.684, 17.282], [8.009, 1.42, 16.482], [5.925, 5.975, 17.213], [5.167, 2.65, 20.882], [5.997, 2.484, 17.034], [0.381, 9.988, 15.724], [2.613, 2.709, 20.617], [5.81, 7.453, 15.083], [5.418, 2.673, 14.993], [9.824, 0.81, 15.851], [2.778, 1.366, 18.447], [4.336, 0.693, 16.011], [2.378, 4.581, 18.891], [2.609, 6.273, 20.738], [5.185, 4.454, 19.129], [1.934, 4.573, 16.384], [7.775, 8.185, 15.393], [5.168, 8.106, 18.924], [7.0, 1.61, 14.772], [7.798, 6.221, 20.713], [9.247, 4.972, 17.108], [5.158, 5.999, 15.756], [1.084, 9.731, 17.206], [1.852, 10.329, 14.768]]}, "structure_after_r2SCAN": {"cell_angstrom": [10.5, 10.5, 30.0], "elements": "O O O O O Si Si O O O O O O O Si O O Si O O O Si Si Si Si O O Si O O O Si O Si O O O O O O O Si O O O Si O Si O O Si Si O O Si O Si O O Si Si O O O Si O Si O O Si O Si O O O O Hf Hf O Hf Hf O O O O O O O O Hf O O Hf Hf O Hf O Hf Hf O O O Hf O Hf Hf O Hf O Hf O O O O Hf O Hf Hf O Hf O Hf O Hf O O O O O O O O O O O O O O O Hf Hf Hf O O O O V Zr O O O V O O Zr O O O O O O V Zr O O O Zr V O O", "tags": "00010000110000011110000101110100111110010010011010111110110100111001111021121221221111122221212221111121122211212212122211121112221211222121211211111111111111111111111111", "positions_angstrom": [[8.595, 2.858, 5.414], [7.49, 2.323, 7.725], [4.572, 2.184, 8.009], [4.344, 6.402, 12.352], [8.938, 7.068, 8.666], [7.246, 3.088, 6.316], [4.482, 1.883, 6.42], [7.182, 4.684, 6.598], [7.868, 2.981, 11.844], [4.409, 0.082, 9.856], [0.291, 10.341, 8.079], [3.583, 8.041, 5.962], [9.866, 8.601, 6.373], [5.073, 6.066, 6.527], [10.054, 2.414, 6.016], [9.936, 4.796, 11.753], [1.872, 5.494, 12.247], [4.788, 1.613, 9.506], [3.801, 2.415, 10.502], [5.875, 2.416, 5.736], [7.478, 7.368, 6.564], [3.532, 6.531, 6.566], [8.811, 2.454, 8.647], [4.428, 7.991, 12.018], [6.568, 6.095, 7.101], [8.847, 3.756, 9.562], [1.948, 9.263, 10.332], [3.98, 2.3, 12.091], [2.935, 6.519, 8.087], [3.411, 5.03, 10.206], [10.207, 0.818, 5.679], [3.209, 9.513, 6.55], [3.805, 3.812, 12.622], [0.659, 8.968, 11.264], [0.921, 9.941, 12.53], [3.061, 1.115, 12.654], [9.004, 1.152, 9.562], [2.65, 5.409, 5.753], [6.499, 6.269, 8.722], [6.281, 1.854, 10.1], [4.184, 0.282, 6.175], [2.167, 3.931, 6.294], [0.958, 5.688, 9.761], [8.343, 9.506, 8.191], [10.048, 2.59, 7.627], [7.669, 6.814, 9.755], [5.544, 1.955, 12.61], [9.527, 10.202, 9.089], [7.725, 5.62, 10.861], [0.786, 3.398, 5.59], [3.39, 5.191, 11.839], [2.421, 10.187, 13.124], [9.873, 9.448, 10.44], [4.224, 8.082, 10.396], [0.598, 5.858, 11.348], [2.064, 4.099, 7.928], [3.427, 9.299, 9.701], [3.265, 8.869, 12.726], [1.741, 9.798, 5.955], [8.569, 4.253, 11.065], [8.673, 8.107, 7.397], [3.147, 9.31, 8.152], [0.321, 7.429, 11.623], [5.766, 8.716, 12.472], [7.302, 9.018, 12.066], [3.262, 2.797, 5.889], [2.335, 5.307, 8.999], [7.466, 8.159, 10.649], [7.403, 0.163, 11.803], [6.892, 1.675, 11.604], [8.23, 8.61, 13.306], [0.245, 10.005, 6.489], [4.692, 2.726, 24.393], [1.703, 3.154, 17.002], [3.011, 7.935, 18.799], [2.25, 2.725, 24.454], [9.728, 1.017, 20.271], [3.4, 4.475, 24.028], [9.9, 7.974, 22.439], [1.714, 9.559, 19.1], [0.811, 6.224, 22.929], [9.94, 9.73, 24.39], [4.073, 5.705, 15.968], [10.329, 8.639, 15.168], [8.425, 1.157, 18.482], [5.812, 9.766, 20.734], [1.406, 5.782, 16.952], [9.94, 2.729, 24.392], [7.498, 2.727, 24.446], [3.399, 0.974, 24.027], [7.18, 0.977, 22.628], [8.293, 7.841, 18.708], [8.646, 4.476, 24.021], [4.356, 4.494, 20.351], [2.25, 9.723, 24.452], [0.813, 2.726, 22.923], [9.902, 0.983, 22.436], [1.83, 2.777, 19.014], [4.507, 0.961, 20.34], [8.545, 9.792, 20.267], [5.773, 6.301, 20.756], [8.383, 4.588, 18.575], [3.399, 7.973, 24.029], [3.263, 9.856, 20.398], [1.858, 6.258, 19.101], [6.061, 6.227, 22.919], [7.175, 4.477, 22.63], [8.646, 7.976, 24.021], [4.22, 2.972, 16.256], [7.071, 2.795, 19.053], [4.652, 0.977, 22.442], [10.987, 7.899, 18.904], [7.499, 6.227, 24.445], [4.692, 9.729, 24.399], [9.602, 7.94, 20.334], [4.651, 7.981, 22.442], [4.437, 8.034, 20.292], [8.649, 0.977, 24.019], [1.928, 0.976, 22.638], [0.815, 9.724, 22.923], [11.05, 6.184, 20.778], [9.632, 4.499, 20.384], [8.525, 2.746, 20.473], [6.062, 2.726, 22.92], [9.258, 3.222, 16.287], [7.811, 9.67, 16.686], [11.049, 2.78, 20.758], [1.926, 4.477, 22.642], [2.252, 6.224, 24.46], [4.695, 6.227, 24.396], [10.996, 9.687, 20.788], [7.5, 9.727, 24.447], [6.293, 4.522, 14.692], [10.922, 4.484, 18.839], [9.897, 4.483, 22.437], [4.648, 4.481, 22.439], [9.94, 6.226, 24.401], [0.749, 0.969, 18.942], [1.928, 7.971, 22.64], [7.213, 9.588, 18.748], [6.061, 9.728, 22.924], [6.996, 6.253, 19.097], [5.822, 0.958, 18.709], [7.177, 7.978, 22.63], [2.013, 4.376, 14.779], [8.999, 6.4, 15.994], [4.71, 1.576, 17.185], [8.512, 1.368, 16.345], [6.54, 5.918, 17.1], [5.862, 2.603, 20.757], [6.57, 2.446, 16.914], [0.828, 9.896, 15.641], [3.295, 2.668, 20.483], [6.311, 7.379, 14.97], [5.926, 2.628, 14.891], [10.333, 0.754, 15.765], [3.367, 1.254, 18.324], [4.945, 0.545, 15.962], [3.029, 4.538, 18.78], [3.284, 6.246, 20.601], [5.839, 4.42, 19.017], [2.524, 4.525, 16.261], [8.266, 8.129, 15.318], [5.811, 8.052, 18.792], [7.49, 1.546, 14.626], [8.473, 6.188, 20.595], [9.856, 4.904, 16.976], [5.739, 5.92, 15.656], [1.533, 9.586, 17.102], [2.278, 10.284, 14.704]]}, "run_times": ["melt and quench of 2 cells with the learned potential PET-MAD, 64 runs (170 atoms): 2,926 to 6,431 s each on 4 vCPUs (AMD EPYC, Intel Xeon).", "r²SCAN relaxation, 128 runs (170 atoms): 110 to 1,240 s each on 16 vCPUs (AMD EPYC, Intel Xeon).", "HSE06 single point, 3 runs (170 atoms): 637 to 2,384 s each on 16 vCPUs (AMD EPYC, Intel Xeon)."]}